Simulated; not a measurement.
{"formula": "Rb2Ti3O7", "space_group": "P2_1/m", "property": "refractive index and optical absorption", "method": {"name": "r²SCAN by independent particles, moved to HSE06's gap, without excitons, local fields, phonons or spin–orbit coupling", "program": "dft", "known_error": "In our tests on 54 crystals with direct gaps over 1.2 eV, it missed the refractive index measured below the gap by 3% on average, while Abbe numbers were about a quarter too high, and absorption near the edge was often only half the measured."}, "notes": ["The onsets share the error of HSE06's gap. In our tests on 35 oxides of early transition metals to which it gave over 4 eV, HSE06's gap was always wider than the measured one, mostly an edge of absorption, by 1.0 eV on average.", "The remaining notes are on the crystal's structure and ground state.", "In a wide-gap oxide of Ti, V, Nb, Ta, Mo or W, the gap in r²SCAN is typically 0 to 15% below the measured edge of absorption, by our tests."], "structure": {"cell": {"a": 9.26, "b": 3.856, "c": 9.608, "beta": 100.75}, "sites": [["Rb", "2e", 0.0998, 0.25, 0.1769], ["Rb", "2e", 0.6568, 0.25, 0.0077], ["Ti", "2e", 0.1701, 0.25, 0.7152], ["Ti", "2e", 0.4816, 0.25, 0.6286], ["Ti", "2e", 0.7793, 0.25, 0.5254], ["O", "2e", 0.1385, 0.25, 0.8882], ["O", "2e", 0.2538, 0.25, 0.512], ["O", "2e", 0.3977, 0.25, 0.7838], ["O", "2e", 0.5445, 0.25, 0.4241], ["O", "2e", 0.6805, 0.25, 0.6929], ["O", "2e", 0.8203, 0.25, 0.3275], ["O", "2e", 0.9605, 0.25, 0.6241]], "relaxed_in": "r²SCAN", "starting_structure": "a guess, made by putting other elements into another crystal's structure, and relaxing or resizing it with learned potentials"}, "values": {"refractive_index_at_long_wavelengths": 2.01, "electronic_permittivity": 4.03, "refractive_index_at_589_nm": 2.06, "refractive_index_at_589_nm_by_polarisation": {"along b": 2.02, "at 27° from c": 2.05, "at 17° from a": 2.11}, "birefringence_at_long_wavelengths": 0.081, "birefringence_at_589_nm": 0.084, "abbe_number": 26, "onset_of_direct_absorption_at_1_per_μm_eV": 4.79, "onset_above_band_gap_eV": 0.11, "onset_of_direct_absorption_at_10_per_μm_eV": 4.95, "direct_absorption_at_589_nm_per_μm": 0, "efficiency_of_an_ideal_solar_cell_0.5_μm_thick_by_direct_absorption_percent": 0.0}, "ground_state": {"method": "r²SCAN", "program": "dft", "energy_above_hull_meV_per_atom": 16, "magnetic_order": "none"}, "notes_on_the_results": {"notes": ["Every transition is moved up by 1.26 eV, which makes the least direct gap 4.76 eV, as in HSE06. The band gap in HSE06 is 4.68 eV, and without phonons nothing is absorbed between the two.", "The transition across r²SCAN's least direct gap, at Γ, is forbidden or nearly so: its Kane energy 2|p|²/m is under 0.01 eV. The first transition at that point whose mean Kane energy is 1 eV or more lies 0.86 eV higher.", "Some polarisation reaches 1 per μm at 4.78 eV, and at 5.03 eV all of them do, a spread of 0.26 eV. The first polarisation lies along b and the last at 31° from c, 90° apart.", "Up to 12 eV, the mean ε₂, smoothed by 0.1 eV, has peaks of 6.0 at 5.8 eV and 5.0 at 9.1 eV."]}, "run_times": {"this_property": ["HSE06 single point with band energies (24 atoms, 18 k-points, bands at 8 k-points): 32 s on 16 vCPUs (Intel Xeon).", "r²SCAN single point with independent-particle optics (24 atoms, 48 k-points, 199 bands, k·p interpolation between the k-points): 2.7 min on 4 vCPUs (Intel Xeon).", "r²SCAN single point with independent-particle optics (24 atoms, 48 k-points, 1 k-point for the optics, 72 empty bands): 53 s on 4 vCPUs (Intel Xeon).", "Together these used 23 vCPU-minutes."]}}